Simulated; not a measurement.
{"material": "amorphous PTaO₅ on 4H-SiC", "family": "amorphous insulators on GaN and silicon carbide", "design": {"channel": "4H-SiC", "host": "P", "guest": "Ta", "share": 0.5, "nitrogen": 0}, "what": "one periodic stack of amorphous PTaO₅ and 4H-SiC(0001), with two interfaces", "formula": "Ta14C120H24O82P14Si120", "method": "Quenched from the melt with the learned potential PET-MAD, and partly relaxed in r²SCAN with the channel's inner planes held. The barriers use this stack's line-up, HSE06 edges for the channel, and dielectric-dependent PBE0 edges for the vibrating glass. The channel is two mirrored halves, whose backs are capped with hydrogen and face each other across a gap.", "check_against_measurements": {"summary": "Barriers for holes were compared with 18 photoemission values from three groups, mostly of simple oxides on GaN. A change of insulator within one group's values was 0.63 eV off, against 1.03 eV for predicting no change, but among the metal oxides alone it was hardly better than predicting no change. Barriers for electrons failed the same check (1.6 eV off, no better than no change), and oxynitrides, the interface's own dipole and the other properties are unchecked.", "properties": {"barrier for holes": {"bar": "missed, with an error in a change of 0.63 eV, where 0.5 was allowed and predicting no change gives 1.03", "least_change_taken_as_resolved": "0.65 eV"}}, "failed": {"barrier for electrons": "an error in a change of 1.63 eV, against a bar of 0.50 and 1.60 for predicting no change"}}, "known_limit": "Against 12 measured cases on GaN and SiC, ten of this method's conduction edges were within about 0.8 eV, as often high as low. MgO's was about 3 eV too low, and that of an oxide of Al and Ti 1.5 eV too high. So a change in the barrier for electrons between insulators was no better than predicting none.", "caveats": ["By our own rule, a cell is partly crystallised if its cations' strongest Bragg peak is over half a perfect crystal's. Glassy ones have 0.15 to 0.4 of it, and some lie between.", "The hybrid's gaps of these glasses can miss those of real films by about 2 eV either way. Silica's is 9.9 eV against a measured 8.9 (Afanas'ev and Stesmans, 2000), and MgO's barriers on GaN are 2.3 eV for holes and 0.1 for electrons, against a measured 1.2 and 2.8 (Supardan and colleagues, 2019)."], "quench_ps": 13.8, "partly_crystallised": false, "strongest_bragg_peak_of_the_cations": 0.29, "barriers_ev": {"electrons": 1.102, "holes": 2.166}, "r2scan_gap_at_one_k_point_ev": 2.135, "largest_force_left_ev_angstrom": 0.118, "structure_from_learned_potential": {"lattice_angstrom": [[9.228, 5.328, 0.0], [-9.228, 5.328, 0.0], [0.0, 0.0, 47.626]], "sites_fractional": [["Si", 0.9982, 0.5016, 0.5736], ["Si", 0.1679, 0.8371, 0.5744], ["Si", 0.0041, 0.0102, 0.5761], ["Si", 0.1666, 0.3355, 0.5762], ["Si", 0.3314, 0.6689, 0.5772], ["Si", 0.3312, 0.1652, 0.5748], ["Si", 0.5058, 0.5062, 0.5746], ["Si", 0.67, 0.8363, 0.5747], ["Si", 0.4975, 0.0051, 0.5763], ["Si", 0.6641, 0.3373, 0.5766], ["Si", 0.8319, 0.6687, 0.5767], ["Si", 0.8343, 0.1683, 0.5764], ["C", 0.1674, 0.6685, 0.5622], ["C", 0.3336, 0.0015, 0.5607], ["C", 0.1688, 0.172, 0.5617], ["C", 0.334, 0.5039, 0.5638], ["C", 0.4997, 0.8356, 0.5641], ["C", 0.4985, 0.3345, 0.5623], ["C", 0.6702, 0.6724, 0.5611], ["C", 0.8343, 0.0033, 0.5622], ["C", 0.6676, 0.1703, 0.5639], ["C", 0.8314, 0.5021, 0.5623], ["C", 0.9992, 0.8375, 0.5636], ["C", 0.9997, 0.3344, 0.5622], ["Si", 0.1674, 0.667, 0.5225], ["Si", 0.3335, 0.0004, 0.5221], ["Si", 0.1671, 0.1676, 0.5225], ["Si", 0.3332, 0.5007, 0.5232], ["Si", 0.4994, 0.8334, 0.5232], ["Si", 0.4997, 0.3332, 0.5227], ["Si", 0.6679, 0.668, 0.5222], ["Si", 0.8336, 0.0005, 0.5226], ["Si", 0.6668, 0.1675, 0.5233], ["Si", 0.8324, 0.5002, 0.5227], ["Si", 0.9994, 0.8342, 0.5232], ["Si", 0.9996, 0.3329, 0.5226], ["C", 0.1667, 0.5, 0.5094], ["C", 0.3333, 0.8333, 0.5094], ["C", 0.1667, 1.0, 0.5094], ["C", 0.3333, 0.3333, 0.5094], ["C", 0.5, 0.6667, 0.5094], ["C", 0.5, 0.1667, 0.5094], ["C", 0.6667, 0.5, 0.5094], ["C", 0.8333, 0.8333, 0.5094], ["C", 0.6667, 1.0, 0.5094], ["C", 0.8333, 0.3333, 0.5094], ["C", 0.0, 0.6667, 0.5094], ["C", 0.0, 0.1667, 0.5094], ["Si", 0.1667, 0.5, 0.4697], ["Si", 0.3333, 0.8333, 0.4697], ["Si", 0.1667, 1.0, 0.4697], ["Si", 0.3333, 0.3333, 0.4697], ["Si", 0.5, 0.6667, 0.4697], ["Si", 0.5, 0.1667, 0.4697], ["Si", 0.6667, 0.5, 0.4697], ["Si", 0.8333, 0.8333, 0.4697], ["Si", 0.6667, 1.0, 0.4697], ["Si", 0.8333, 0.3333, 0.4697], ["Si", 0.0, 0.6667, 0.4697], ["Si", 0.0, 0.1667, 0.4697], ["C", 0.1667, 0.6667, 0.4564], ["C", 0.3333, 0.0, 0.4564], ["C", 0.1667, 0.1667, 0.4564], ["C", 0.3333, 0.5, 0.4564], ["C", 0.5, 0.8333, 0.4564], ["C", 0.5, 0.3333, 0.4564], ["C", 0.6667, 0.6667, 0.4564], ["C", 0.8333, 0.0, 0.4564], ["C", 0.6667, 0.1667, 0.4564], ["C", 0.8333, 0.5, 0.4564], ["C", 0.0, 0.8333, 0.4564], ["C", 0.0, 0.3333, 0.4564], ["Si", 0.1667, 0.6667, 0.4168], ["Si", 0.3333, 0.0, 0.4168], ["Si", 0.1667, 0.1667, 0.4168], ["Si", 0.3333, 0.5, 0.4168], ["Si", 0.5, 0.8333, 0.4168], ["Si", 0.5, 0.3333, 0.4168], ["Si", 0.6667, 0.6667, 0.4168], ["Si", 0.8333, 0.0, 0.4168], ["Si", 0.6667, 0.1667, 0.4168], ["Si", 0.8333, 0.5, 0.4168], ["Si", 0.0, 0.8333, 0.4168], ["Si", 0.0, 0.3333, 0.4168], ["C", 1.0, 0.5, 0.4037], ["C", 0.1667, 0.8333, 0.4037], ["C", 0.0, 0.0, 0.4037], ["C", 0.1667, 0.3333, 0.4037], ["C", 0.3333, 0.6667, 0.4037], ["C", 0.3333, 0.1667, 0.4037], ["C", 0.5, 0.5, 0.4037], ["C", 0.6667, 0.8333, 0.4037], ["C", 0.5, 1.0, 0.4037], ["C", 0.6667, 0.3333, 0.4037], ["C", 0.8333, 0.6667, 0.4037], ["C", 0.8333, 0.1667, 0.4037], ["Si", 1.0, 0.5, 0.3639], ["Si", 0.1667, 0.8333, 0.3639], ["Si", 0.0, 0.0, 0.3639], ["Si", 0.1667, 0.3333, 0.3639], ["Si", 0.3333, 0.6667, 0.3639], ["Si", 0.3333, 0.1667, 0.3639], ["Si", 0.5, 0.5, 0.3639], ["Si", 0.6667, 0.8333, 0.3639], ["Si", 0.5, 1.0, 0.3639], ["Si", 0.6667, 0.3333, 0.3639], ["Si", 0.8333, 0.6667, 0.3639], ["Si", 0.8333, 0.1667, 0.3639], ["C", 0.1667, 0.6667, 0.3507], ["C", 0.3333, 0.0, 0.3507], ["C", 0.1667, 0.1667, 0.3507], ["C", 0.3333, 0.5, 0.3507], ["C", 0.5, 0.8333, 0.3507], ["C", 0.5, 0.3333, 0.3507], ["C", 0.6667, 0.6667, 0.3507], ["C", 0.8333, 0.0, 0.3507], ["C", 0.6667, 0.1667, 0.3507], ["C", 0.8333, 0.5, 0.3507], ["C", 0.0, 0.8333, 0.3507], ["C", 0.0, 0.3333, 0.3507], ["H", 0.1667, 0.6667, 0.3282], ["H", 0.3333, 0.0, 0.3282], ["H", 0.1667, 0.1667, 0.3282], ["H", 0.3333, 0.5, 0.3282], ["H", 0.5, 0.8333, 0.3282], ["H", 0.5, 0.3333, 0.3282], ["H", 0.6667, 0.6667, 0.3282], ["H", 0.8333, 0.0, 0.3282], ["H", 0.6667, 0.1667, 0.3282], ["H", 0.8333, 0.5, 0.3282], ["H", 0.0, 0.8333, 0.3282], ["H", 0.0, 0.3333, 0.3282], ["Si", 0.9996, 0.5021, 0.0004], ["Si", 0.1698, 0.838, 0.0004], ["Si", 0.9962, 0.0012, 0.001], ["Si", 0.1645, 0.3369, 0.999], ["Si", 0.3288, 0.6645, 0.9987], ["Si", 0.3351, 0.1696, 0.0009], ["Si", 0.5025, 0.5034, 0.0], ["Si", 0.6694, 0.8375, 0.0013], ["Si", 0.4977, 0.0003, 0.0], ["Si", 0.6689, 0.3416, 0.999], ["Si", 0.8324, 0.6693, 0.0017], ["Si", 0.8333, 0.1651, 0.0009], ["C", 0.1664, 0.6694, 0.0131], ["C", 0.3345, 0.0034, 0.0141], ["C", 0.1662, 0.1692, 0.0119], ["C", 0.3332, 0.5007, 0.0124], ["C", 0.4982, 0.8329, 0.012], ["C", 0.5007, 0.3357, 0.0132], ["C", 0.666, 0.6699, 0.0141], ["C", 0.833, 0.0017, 0.0153], ["C", 0.6666, 0.1699, 0.0115], ["C", 0.8342, 0.5027, 0.0136], ["C", 0.0015, 0.8366, 0.0129], ["C", 0.9984, 0.3339, 0.0132], ["Si", 0.1667, 0.6672, 0.0527], ["Si", 0.3337, 0.0005, 0.0532], ["Si", 0.1666, 0.1675, 0.0526], ["Si", 0.3332, 0.5002, 0.0524], ["Si", 0.4992, 0.8328, 0.0525], ["Si", 0.5003, 0.3337, 0.0528], ["Si", 0.6662, 0.6672, 0.0533], ["Si", 0.8333, 0.0002, 0.0539], ["Si", 0.6666, 0.1676, 0.0523], ["Si", 0.8335, 0.5001, 0.053], ["Si", 0.0004, 0.8339, 0.0529], ["Si", 0.9998, 0.3334, 0.0528], ["C", 0.1667, 0.5, 0.066], ["C", 0.3333, 0.8333, 0.066], ["C", 0.1667, 1.0, 0.066], ["C", 0.3333, 0.3333, 0.066], ["C", 0.5, 0.6667, 0.066], ["C", 0.5, 0.1667, 0.066], ["C", 0.6667, 0.5, 0.066], ["C", 0.8333, 0.8333, 0.066], ["C", 0.6667, 1.0, 0.066], ["C", 0.8333, 0.3333, 0.066], ["C", 0.0, 0.6667, 0.066], ["C", 0.0, 0.1667, 0.066], ["Si", 0.1667, 0.5, 0.1057], ["Si", 0.3333, 0.8333, 0.1057], ["Si", 0.1667, 1.0, 0.1057], ["Si", 0.3333, 0.3333, 0.1057], ["Si", 0.5, 0.6667, 0.1057], ["Si", 0.5, 0.1667, 0.1057], ["Si", 0.6667, 0.5, 0.1057], ["Si", 0.8333, 0.8333, 0.1057], ["Si", 0.6667, 1.0, 0.1057], ["Si", 0.8333, 0.3333, 0.1057], ["Si", 0.0, 0.6667, 0.1057], ["Si", 0.0, 0.1667, 0.1057], ["C", 0.1667, 0.6667, 0.119], ["C", 0.3333, 0.0, 0.119], ["C", 0.1667, 0.1667, 0.119], ["C", 0.3333, 0.5, 0.119], ["C", 0.5, 0.8333, 0.119], ["C", 0.5, 0.3333, 0.119], ["C", 0.6667, 0.6667, 0.119], ["C", 0.8333, 0.0, 0.119], ["C", 0.6667, 0.1667, 0.119], ["C", 0.8333, 0.5, 0.119], ["C", 0.0, 0.8333, 0.119], ["C", 0.0, 0.3333, 0.119], ["Si", 0.1667, 0.6667, 0.1586], ["Si", 0.3333, 0.0, 0.1586], ["Si", 0.1667, 0.1667, 0.1586], ["Si", 0.3333, 0.5, 0.1586], ["Si", 0.5, 0.8333, 0.1586], ["Si", 0.5, 0.3333, 0.1586], ["Si", 0.6667, 0.6667, 0.1586], ["Si", 0.8333, 0.0, 0.1586], ["Si", 0.6667, 0.1667, 0.1586], ["Si", 0.8333, 0.5, 0.1586], ["Si", 0.0, 0.8333, 0.1586], ["Si", 0.0, 0.3333, 0.1586], ["C", 1.0, 0.5, 0.1717], ["C", 0.1667, 0.8333, 0.1717], ["C", 0.0, 0.0, 0.1717], ["C", 0.1667, 0.3333, 0.1717], ["C", 0.3333, 0.6667, 0.1717], ["C", 0.3333, 0.1667, 0.1717], ["C", 0.5, 0.5, 0.1717], ["C", 0.6667, 0.8333, 0.1717], ["C", 0.5, 1.0, 0.1717], ["C", 0.6667, 0.3333, 0.1717], ["C", 0.8333, 0.6667, 0.1717], ["C", 0.8333, 0.1667, 0.1717], ["Si", 1.0, 0.5, 0.2115], ["Si", 0.1667, 0.8333, 0.2115], ["Si", 0.0, 0.0, 0.2115], ["Si", 0.1667, 0.3333, 0.2115], ["Si", 0.3333, 0.6667, 0.2115], ["Si", 0.3333, 0.1667, 0.2115], ["Si", 0.5, 0.5, 0.2115], ["Si", 0.6667, 0.8333, 0.2115], ["Si", 0.5, 1.0, 0.2115], ["Si", 0.6667, 0.3333, 0.2115], ["Si", 0.8333, 0.6667, 0.2115], ["Si", 0.8333, 0.1667, 0.2115], ["C", 0.1667, 0.6667, 0.2247], ["C", 0.3333, 0.0, 0.2247], ["C", 0.1667, 0.1667, 0.2247], ["C", 0.3333, 0.5, 0.2247], ["C", 0.5, 0.8333, 0.2247], ["C", 0.5, 0.3333, 0.2247], ["C", 0.6667, 0.6667, 0.2247], ["C", 0.8333, 0.0, 0.2247], ["C", 0.6667, 0.1667, 0.2247], ["C", 0.8333, 0.5, 0.2247], ["C", 0.0, 0.8333, 0.2247], ["C", 0.0, 0.3333, 0.2247], ["H", 0.1667, 0.6667, 0.2472], ["H", 0.3333, 0.0, 0.2472], ["H", 0.1667, 0.1667, 0.2472], ["H", 0.3333, 0.5, 0.2472], ["H", 0.5, 0.8333, 0.2472], ["H", 0.5, 0.3333, 0.2472], ["H", 0.6667, 0.6667, 0.2472], ["H", 0.8333, 0.0, 0.2472], ["H", 0.6667, 0.1667, 0.2472], ["H", 0.8333, 0.5, 0.2472], ["H", 0.0, 0.8333, 0.2472], ["H", 0.0, 0.3333, 0.2472], ["O", 0.8564, 0.2375, 0.7307], ["O", 0.7414, 0.2417, 0.8898], ["O", 0.1262, 0.5569, 0.8033], ["P", 0.5478, 0.4442, 0.7031], ["O", 0.8667, 0.9259, 0.649], ["Ta", 0.6579, 0.5005, 0.6351], ["O", 0.1782, 0.1995, 0.6584], ["O", 0.3607, 0.8488, 0.6516], ["P", 0.3744, 0.2028, 0.7822], ["P", 0.1029, 0.4392, 0.7827], ["O", 0.1344, 0.6241, 0.651], ["O", 0.7196, 0.2535, 0.8219], ["O", 0.3026, 0.6432, 0.9648], ["O", 0.1573, 0.6659, 0.9198], ["O", 0.9822, 0.1078, 0.753], ["O", 0.9997, 0.2857, 0.7959], ["O", 0.5762, 0.5965, 0.9159], ["O", 0.323, 0.6659, 0.6129], ["O", 0.1908, 0.9498, 0.9156], ["Ta", 0.8894, 0.0886, 0.7124], ["Ta", 0.7181, 0.3864, 0.8022], ["O", 0.4527, 0.6427, 0.8762], ["O", 0.542, 0.533, 0.6072], ["P", 0.195, 0.9918, 0.8183], ["P", 0.9184, 0.3242, 0.883], ["P", 0.703, 0.833, 0.6412], ["O", 0.6752, 0.3717, 0.965], ["O", 0.6965, 0.8637, 0.9668], ["O", 0.144, 0.8336, 0.8221], ["O", 0.8658, 0.6493, 0.9188], ["O", 0.8173, 0.6543, 0.6107], ["O", 0.8949, 0.487, 0.7169], ["Ta", 0.0564, 0.7514, 0.9076], ["Ta", 0.1072, 0.1914, 0.7807], ["P", 0.301, 0.691, 0.6445], ["O", 0.1522, 0.3315, 0.6105], ["O", 0.6373, 0.4573, 0.6767], ["O", 0.6559, 0.3536, 0.6108], ["Ta", 0.0057, 0.1879, 0.6351], ["P", 0.8896, 0.3933, 0.7392], ["O", 0.4787, 0.9948, 0.9657], ["O", 0.9692, 0.0, 0.9665], ["O", 0.6804, 0.8453, 0.6099], ["O", 0.3699, 0.63, 0.6638], ["O", 0.4226, 0.7815, 0.7149], ["O", 0.9902, 0.3816, 0.9125], ["O", 0.4663, 0.7156, 0.825], ["O", 0.1792, 0.8418, 0.6083], ["O", 0.5158, 0.2331, 0.869], ["Ta", 0.4075, 0.3164, 0.8464], ["O", 0.6404, 0.3854, 0.9114], ["O", 0.8043, 0.3788, 0.7669], ["O", 0.3215, 0.0449, 0.7953], ["O", 0.435, 0.3774, 0.6431], ["O", 0.5789, 0.4176, 0.8283], ["O", 0.232, 0.6191, 0.8532], ["Ta", 0.5341, 0.7526, 0.6934], ["O", 0.4811, 0.0114, 0.6101], ["O", 0.2615, 0.092, 0.844], ["O", 0.8182, 0.6646, 0.968], ["O", 0.533, 0.2743, 0.7787], ["O", 0.8599, 0.5057, 0.6496], ["O", 0.3174, 0.1364, 0.6085], ["O", 0.0516, 0.4656, 0.754], ["P", 0.9851, 0.4927, 0.6398], ["O", 0.3394, 0.1626, 0.9655], ["O", 0.0159, 0.0481, 0.6094], ["O", 0.7204, 0.9133, 0.7106], ["Ta", 0.9891, 0.8924, 0.6767], ["O", 0.4984, 0.1192, 0.9153], ["O", 0.1893, 0.8621, 0.9662], ["O", 0.0799, 0.0242, 0.8049], ["O", 0.5369, 0.5852, 0.7069], ["O", 0.8329, 0.9972, 0.922], ["P", 0.8322, 0.9991, 0.9523], ["O", 0.0255, 0.022, 0.7071], ["O", 0.8842, 0.5586, 0.8185], ["O", 0.526, 0.5089, 0.9661], ["O", 0.3832, 0.142, 0.6627], ["O", 0.1532, 0.3501, 0.9649], ["O", 0.6578, 0.6817, 0.6517], ["O", 0.5819, 0.3967, 0.7291], ["O", 0.8322, 0.1357, 0.9664], ["Ta", 0.6824, 0.5278, 0.9416], ["O", 0.1466, 0.9028, 0.6582], ["O", 0.8851, 0.7252, 0.6916], ["O", 0.6205, 0.8875, 0.6586], ["O", 0.0027, 0.508, 0.6077], ["P", 0.3706, 0.6115, 0.8455], ["O", 0.327, 0.4483, 0.8407], ["O", 0.0489, 0.7376, 0.8693], ["Ta", 0.316, 0.9904, 0.6331], ["P", 0.5997, 0.2463, 0.8956], ["O", 0.008, 0.499, 0.9663], ["O", 0.8497, 0.1651, 0.6108], ["P", 0.3412, 0.2614, 0.6636], ["O", 0.2702, 0.1854, 0.7586], ["O", 0.3033, 0.4963, 0.9169], ["O", 0.3776, 0.3278, 0.694], ["O", 0.4113, 0.3905, 0.885], ["O", 0.9182, 0.1492, 0.6759], ["O", 0.9561, 0.2257, 0.8693], ["O", 0.2283, 0.4119, 0.7752], ["P", 0.4356, 0.531, 0.8993], ["Ta", 0.3422, 0.0197, 0.9436], ["O", 0.9952, 0.3627, 0.649], ["Ta", 0.0564, 0.621, 0.8385], ["Ta", 0.1478, 0.4955, 0.9407], ["O", 0.9476, 0.4598, 0.8649], ["O", 0.3266, 0.2745, 0.8053]]}, "structure_after_r2scan": {"lattice_angstrom": [[9.228, 5.328, 0.0], [-9.228, 5.328, 0.0], [0.0, 0.0, 47.626]], "sites_fractional": [["Si", 0.9973, 0.4986, 0.5736], ["Si", 0.1671, 0.8345, 0.574], ["Si", 0.0032, 0.0068, 0.5756], ["Si", 0.1661, 0.333, 0.5757], ["Si", 0.3304, 0.6662, 0.5767], ["Si", 0.3307, 0.1628, 0.5745], ["Si", 0.5045, 0.5029, 0.5744], ["Si", 0.6685, 0.8331, 0.5745], ["Si", 0.4974, 0.0023, 0.5758], ["Si", 0.6632, 0.3344, 0.5762], ["Si", 0.8306, 0.6653, 0.5767], ["Si", 0.8339, 0.1656, 0.576], ["C", 0.1659, 0.6656, 0.5622], ["C", 0.3331, 0.9992, 0.5605], ["C", 0.1683, 0.1695, 0.5616], ["C", 0.3334, 0.5016, 0.5637], ["C", 0.499, 0.8331, 0.5639], ["C", 0.4976, 0.3319, 0.562], ["C", 0.669, 0.6697, 0.5611], ["C", 0.833, 0.0002, 0.5622], ["C", 0.6674, 0.1681, 0.5637], ["C", 0.8312, 0.4998, 0.5623], ["C", 0.9983, 0.8347, 0.5636], ["C", 0.9993, 0.3324, 0.5621], ["Si", 0.167, 0.6665, 0.5225], ["Si", 0.3335, 0.0, 0.522], ["Si", 0.1671, 0.1673, 0.5225], ["Si", 0.3331, 0.5001, 0.5231], ["Si", 0.4993, 0.8329, 0.5232], ["Si", 0.4994, 0.3327, 0.5226], ["Si", 0.6677, 0.6676, 0.5223], ["Si", 0.8334, 0.9999, 0.5226], ["Si", 0.6669, 0.1672, 0.5232], ["Si", 0.8323, 0.4998, 0.5227], ["Si", 0.999, 0.8335, 0.5232], ["Si", 0.9996, 0.3325, 0.5226], ["C", 0.1667, 0.5, 0.5094], ["C", 0.3333, 0.8333, 0.5094], ["C", 0.1667, 1.0, 0.5094], ["C", 0.3333, 0.3333, 0.5094], ["C", 0.5, 0.6667, 0.5094], ["C", 0.5, 0.1667, 0.5094], ["C", 0.6667, 0.5, 0.5094], ["C", 0.8333, 0.8333, 0.5094], ["C", 0.6667, 1.0, 0.5094], ["C", 0.8333, 0.3333, 0.5094], ["C", 0.0, 0.6667, 0.5094], ["C", 0.0, 0.1667, 0.5094], ["Si", 0.1667, 0.5, 0.4697], ["Si", 0.3333, 0.8333, 0.4697], ["Si", 0.1667, 1.0, 0.4697], ["Si", 0.3333, 0.3333, 0.4697], ["Si", 0.5, 0.6667, 0.4697], ["Si", 0.5, 0.1667, 0.4697], ["Si", 0.6667, 0.5, 0.4697], ["Si", 0.8333, 0.8333, 0.4697], ["Si", 0.6667, 1.0, 0.4697], ["Si", 0.8333, 0.3333, 0.4697], ["Si", 0.0, 0.6667, 0.4697], ["Si", 0.0, 0.1667, 0.4697], ["C", 0.1667, 0.6667, 0.4564], ["C", 0.3333, 0.0, 0.4564], ["C", 0.1667, 0.1667, 0.4564], ["C", 0.3333, 0.5, 0.4564], ["C", 0.5, 0.8333, 0.4564], ["C", 0.5, 0.3333, 0.4564], ["C", 0.6667, 0.6667, 0.4564], ["C", 0.8333, 0.0, 0.4564], ["C", 0.6667, 0.1667, 0.4564], ["C", 0.8333, 0.5, 0.4564], ["C", 0.0, 0.8333, 0.4564], ["C", 0.0, 0.3333, 0.4564], ["Si", 0.1667, 0.6667, 0.4168], ["Si", 0.3333, 0.0, 0.4168], ["Si", 0.1667, 0.1667, 0.4168], ["Si", 0.3333, 0.5, 0.4168], ["Si", 0.5, 0.8333, 0.4168], ["Si", 0.5, 0.3333, 0.4168], ["Si", 0.6667, 0.6667, 0.4168], ["Si", 0.8333, 0.0, 0.4168], ["Si", 0.6667, 0.1667, 0.4168], ["Si", 0.8333, 0.5, 0.4168], ["Si", 0.0, 0.8333, 0.4168], ["Si", 0.0, 0.3333, 0.4168], ["C", 1.0, 0.5, 0.4037], ["C", 0.1667, 0.8333, 0.4037], ["C", 0.0, 0.0, 0.4037], ["C", 0.1667, 0.3333, 0.4037], ["C", 0.3333, 0.6667, 0.4037], ["C", 0.3333, 0.1667, 0.4037], ["C", 0.5, 0.5, 0.4037], ["C", 0.6667, 0.8333, 0.4037], ["C", 0.5, 1.0, 0.4037], ["C", 0.6667, 0.3333, 0.4037], ["C", 0.8333, 0.6667, 0.4037], ["C", 0.8333, 0.1667, 0.4037], ["Si", 1.0, 0.5, 0.3639], ["Si", 0.1667, 0.8333, 0.3639], ["Si", 0.0, 0.0, 0.3639], ["Si", 0.1667, 0.3333, 0.3639], ["Si", 0.3333, 0.6667, 0.3639], ["Si", 0.3333, 0.1667, 0.3639], ["Si", 0.5, 0.5, 0.3639], ["Si", 0.6667, 0.8333, 0.3639], ["Si", 0.5, 1.0, 0.3639], ["Si", 0.6667, 0.3333, 0.3639], ["Si", 0.8333, 0.6667, 0.3639], ["Si", 0.8333, 0.1667, 0.3639], ["C", 0.1667, 0.6667, 0.3507], ["C", 0.3333, 0.0, 0.3507], ["C", 0.1667, 0.1667, 0.3507], ["C", 0.3333, 0.5, 0.3507], ["C", 0.5, 0.8333, 0.3507], ["C", 0.5, 0.3333, 0.3507], ["C", 0.6667, 0.6667, 0.3507], ["C", 0.8333, 0.0, 0.3507], ["C", 0.6667, 0.1667, 0.3507], ["C", 0.8333, 0.5, 0.3507], ["C", 0.0, 0.8333, 0.3507], ["C", 0.0, 0.3333, 0.3507], ["H", 0.1667, 0.6667, 0.3282], ["H", 0.3333, 0.0, 0.3282], ["H", 0.1667, 0.1667, 0.3282], ["H", 0.3333, 0.5, 0.3282], ["H", 0.5, 0.8333, 0.3282], ["H", 0.5, 0.3333, 0.3282], ["H", 0.6667, 0.6667, 0.3282], ["H", 0.8333, 0.0, 0.3282], ["H", 0.6667, 0.1667, 0.3282], ["H", 0.8333, 0.5, 0.3282], ["H", 0.0, 0.8333, 0.3282], ["H", 0.0, 0.3333, 0.3282], ["Si", 1.0, 0.4987, 0.0001], ["Si", 0.1685, 0.8345, 0.0001], ["Si", 0.9959, 0.9987, 0.0009], ["Si", 0.1652, 0.3332, 0.9994], ["Si", 0.3294, 0.6615, 0.9986], ["Si", 0.3346, 0.1666, 0.0006], ["Si", 0.5035, 0.5005, 0.9997], ["Si", 0.6694, 0.835, 0.0012], ["Si", 0.4971, 0.9966, 0.0001], ["Si", 0.6686, 0.3375, 0.9992], ["Si", 0.8324, 0.6664, 0.0016], ["Si", 0.8332, 0.1626, 0.0007], ["C", 0.1665, 0.6667, 0.0129], ["C", 0.3338, 0.0005, 0.014], ["C", 0.1662, 0.1661, 0.012], ["C", 0.3343, 0.4982, 0.0123], ["C", 0.4982, 0.83, 0.012], ["C", 0.5004, 0.3327, 0.013], ["C", 0.6663, 0.6677, 0.0139], ["C", 0.833, 0.9995, 0.0152], ["C", 0.6663, 0.1668, 0.0115], ["C", 0.8347, 0.4999, 0.0134], ["C", 0.0009, 0.8341, 0.0128], ["C", 0.9985, 0.3312, 0.0132], ["Si", 0.1666, 0.6667, 0.0526], ["Si", 0.3334, 0.0001, 0.0531], ["Si", 0.1666, 0.1668, 0.0526], ["Si", 0.3336, 0.4997, 0.0523], ["Si", 0.4991, 0.8321, 0.0525], ["Si", 0.5001, 0.3331, 0.0527], ["Si", 0.6661, 0.6668, 0.0531], ["Si", 0.8333, 0.9999, 0.0538], ["Si", 0.6665, 0.167, 0.0523], ["Si", 0.8336, 0.4996, 0.0529], ["Si", 0.0003, 0.8334, 0.0528], ["Si", 0.9996, 0.3328, 0.0528], ["C", 0.1667, 0.5, 0.066], ["C", 0.3333, 0.8333, 0.066], ["C", 0.1667, 1.0, 0.066], ["C", 0.3333, 0.3333, 0.066], ["C", 0.5, 0.6667, 0.066], ["C", 0.5, 0.1667, 0.066], ["C", 0.6667, 0.5, 0.066], ["C", 0.8333, 0.8333, 0.066], ["C", 0.6667, 1.0, 0.066], ["C", 0.8333, 0.3333, 0.066], ["C", 0.0, 0.6667, 0.066], ["C", 0.0, 0.1667, 0.066], ["Si", 0.1667, 0.5, 0.1057], ["Si", 0.3333, 0.8333, 0.1057], ["Si", 0.1667, 1.0, 0.1057], ["Si", 0.3333, 0.3333, 0.1057], ["Si", 0.5, 0.6667, 0.1057], ["Si", 0.5, 0.1667, 0.1057], ["Si", 0.6667, 0.5, 0.1057], ["Si", 0.8333, 0.8333, 0.1057], ["Si", 0.6667, 1.0, 0.1057], ["Si", 0.8333, 0.3333, 0.1057], ["Si", 0.0, 0.6667, 0.1057], ["Si", 0.0, 0.1667, 0.1057], ["C", 0.1667, 0.6667, 0.119], ["C", 0.3333, 0.0, 0.119], ["C", 0.1667, 0.1667, 0.119], ["C", 0.3333, 0.5, 0.119], ["C", 0.5, 0.8333, 0.119], ["C", 0.5, 0.3333, 0.119], ["C", 0.6667, 0.6667, 0.119], ["C", 0.8333, 0.0, 0.119], ["C", 0.6667, 0.1667, 0.119], ["C", 0.8333, 0.5, 0.119], ["C", 0.0, 0.8333, 0.119], ["C", 0.0, 0.3333, 0.119], ["Si", 0.1667, 0.6667, 0.1586], ["Si", 0.3333, 0.0, 0.1586], ["Si", 0.1667, 0.1667, 0.1586], ["Si", 0.3333, 0.5, 0.1586], ["Si", 0.5, 0.8333, 0.1586], ["Si", 0.5, 0.3333, 0.1586], ["Si", 0.6667, 0.6667, 0.1586], ["Si", 0.8333, 0.0, 0.1586], ["Si", 0.6667, 0.1667, 0.1586], ["Si", 0.8333, 0.5, 0.1586], ["Si", 0.0, 0.8333, 0.1586], ["Si", 0.0, 0.3333, 0.1586], ["C", 1.0, 0.5, 0.1717], ["C", 0.1667, 0.8333, 0.1717], ["C", 0.0, 0.0, 0.1717], ["C", 0.1667, 0.3333, 0.1717], ["C", 0.3333, 0.6667, 0.1717], ["C", 0.3333, 0.1667, 0.1717], ["C", 0.5, 0.5, 0.1717], ["C", 0.6667, 0.8333, 0.1717], ["C", 0.5, 1.0, 0.1717], ["C", 0.6667, 0.3333, 0.1717], ["C", 0.8333, 0.6667, 0.1717], ["C", 0.8333, 0.1667, 0.1717], ["Si", 1.0, 0.5, 0.2115], ["Si", 0.1667, 0.8333, 0.2115], ["Si", 0.0, 0.0, 0.2115], ["Si", 0.1667, 0.3333, 0.2115], ["Si", 0.3333, 0.6667, 0.2115], ["Si", 0.3333, 0.1667, 0.2115], ["Si", 0.5, 0.5, 0.2115], ["Si", 0.6667, 0.8333, 0.2115], ["Si", 0.5, 1.0, 0.2115], ["Si", 0.6667, 0.3333, 0.2115], ["Si", 0.8333, 0.6667, 0.2115], ["Si", 0.8333, 0.1667, 0.2115], ["C", 0.1667, 0.6667, 0.2247], ["C", 0.3333, 0.0, 0.2247], ["C", 0.1667, 0.1667, 0.2247], ["C", 0.3333, 0.5, 0.2247], ["C", 0.5, 0.8333, 0.2247], ["C", 0.5, 0.3333, 0.2247], ["C", 0.6667, 0.6667, 0.2247], ["C", 0.8333, 0.0, 0.2247], ["C", 0.6667, 0.1667, 0.2247], ["C", 0.8333, 0.5, 0.2247], ["C", 0.0, 0.8333, 0.2247], ["C", 0.0, 0.3333, 0.2247], ["H", 0.1667, 0.6667, 0.2472], ["H", 0.3333, 0.0, 0.2472], ["H", 0.1667, 0.1667, 0.2472], ["H", 0.3333, 0.5, 0.2472], ["H", 0.5, 0.8333, 0.2472], ["H", 0.5, 0.3333, 0.2472], ["H", 0.6667, 0.6667, 0.2472], ["H", 0.8333, 0.0, 0.2472], ["H", 0.6667, 0.1667, 0.2472], ["H", 0.8333, 0.5, 0.2472], ["H", 0.0, 0.8333, 0.2472], ["H", 0.0, 0.3333, 0.2472], ["O", 0.8561, 0.2191, 0.731], ["O", 0.7452, 0.22, 0.8912], ["O", 0.1233, 0.5217, 0.8044], ["P", 0.5461, 0.4372, 0.7033], ["O", 0.8638, 0.9132, 0.648], ["Ta", 0.6557, 0.4932, 0.635], ["O", 0.178, 0.1905, 0.6585], ["O", 0.3604, 0.8424, 0.6509], ["P", 0.3751, 0.1748, 0.7832], ["P", 0.1014, 0.4048, 0.7839], ["O", 0.1325, 0.6175, 0.6503], ["O", 0.7153, 0.2243, 0.8211], ["O", 0.3051, 0.6374, 0.9647], ["O", 0.1605, 0.6534, 0.9193], ["O", 0.9786, 0.0779, 0.7536], ["O", 0.9954, 0.2514, 0.7965], ["O", 0.5786, 0.5797, 0.9151], ["O", 0.3193, 0.6598, 0.6123], ["O", 0.1995, 0.9408, 0.9143], ["Ta", 0.8892, 0.0714, 0.7121], ["Ta", 0.7168, 0.3616, 0.8025], ["O", 0.4588, 0.6177, 0.8748], ["O", 0.5381, 0.5231, 0.6071], ["P", 0.1999, 0.9623, 0.8192], ["P", 0.921, 0.2984, 0.8846], ["P", 0.6999, 0.8239, 0.641], ["O", 0.6763, 0.3636, 0.9649], ["O", 0.6961, 0.8604, 0.9667], ["O", 0.1514, 0.8046, 0.8227], ["O", 0.871, 0.6437, 0.9192], ["O", 0.8145, 0.6484, 0.6108], ["O", 0.906, 0.4742, 0.7184], ["Ta", 0.0608, 0.7409, 0.9076], ["Ta", 0.1015, 0.1543, 0.7816], ["P", 0.2991, 0.6846, 0.6439], ["O", 0.1513, 0.3258, 0.6103], ["O", 0.6355, 0.4496, 0.6769], ["O", 0.6539, 0.3476, 0.6105], ["Ta", 0.0063, 0.1825, 0.6345], ["P", 0.896, 0.3751, 0.7402], ["O", 0.4762, 0.986, 0.9657], ["O", 0.9691, 0.9973, 0.9664], ["O", 0.6769, 0.8371, 0.6097], ["O", 0.3671, 0.621, 0.6626], ["O", 0.4197, 0.778, 0.7132], ["O", 0.9947, 0.3652, 0.9134], ["O", 0.4627, 0.6774, 0.823], ["O", 0.1798, 0.8387, 0.6079], ["O", 0.5251, 0.2159, 0.8698], ["Ta", 0.4094, 0.2888, 0.8473], ["O", 0.658, 0.3806, 0.9105], ["O", 0.8101, 0.3623, 0.7677], ["O", 0.3262, 0.0174, 0.7961], ["O", 0.4328, 0.3713, 0.6436], ["O", 0.5788, 0.3936, 0.8288], ["O", 0.2355, 0.5932, 0.8531], ["Ta", 0.5301, 0.744, 0.6925], ["O", 0.4824, 0.008, 0.6096], ["O", 0.267, 0.0626, 0.8449], ["O", 0.82, 0.66, 0.9677], ["O", 0.5329, 0.2485, 0.7782], ["O", 0.8573, 0.4964, 0.6495], ["O", 0.3177, 0.1332, 0.6083], ["O", 0.0563, 0.4352, 0.7548], ["P", 0.9831, 0.4844, 0.6399], ["O", 0.3376, 0.1578, 0.9651], ["O", 0.0151, 0.0427, 0.6091], ["O", 0.7195, 0.8982, 0.7098], ["Ta", 0.9892, 0.884, 0.6753], ["O", 0.5049, 0.1143, 0.917], ["O", 0.1855, 0.8559, 0.9657], ["O", 0.0822, 0.9909, 0.8058], ["O", 0.5289, 0.5746, 0.7062], ["O", 0.831, 0.9928, 0.9221], ["P", 0.8317, 0.996, 0.9524], ["O", 0.0257, 0.0071, 0.707], ["O", 0.8865, 0.5312, 0.8191], ["O", 0.5291, 0.5036, 0.9658], ["O", 0.385, 0.1357, 0.6625], ["O", 0.1561, 0.3422, 0.9651], ["O", 0.6497, 0.6717, 0.6515], ["O", 0.5836, 0.3946, 0.7296], ["O", 0.8318, 0.1329, 0.9662], ["Ta", 0.6868, 0.5198, 0.9419], ["O", 0.1479, 0.8981, 0.6572], ["O", 0.8868, 0.7127, 0.6885], ["O", 0.6198, 0.8813, 0.6583], ["O", 0.9979, 0.4958, 0.6078], ["P", 0.3707, 0.5807, 0.8449], ["O", 0.3233, 0.4158, 0.8415], ["O", 0.0473, 0.7104, 0.8696], ["Ta", 0.3185, 0.9868, 0.6324], ["P", 0.6087, 0.2349, 0.8968], ["O", 0.0098, 0.4922, 0.9658], ["O", 0.8505, 0.1611, 0.6105], ["P", 0.3409, 0.2533, 0.6639], ["O", 0.2673, 0.1533, 0.76], ["O", 0.306, 0.4843, 0.9164], ["O", 0.3768, 0.3161, 0.6946], ["O", 0.41, 0.3653, 0.8863], ["O", 0.9175, 0.1348, 0.6757], ["O", 0.9575, 0.1975, 0.8717], ["O", 0.2255, 0.3757, 0.7764], ["P", 0.436, 0.5094, 0.8991], ["Ta", 0.3416, 0.0135, 0.9439], ["O", 0.9937, 0.355, 0.6496], ["Ta", 0.0571, 0.5919, 0.8394], ["Ta", 0.1518, 0.4868, 0.9411], ["O", 0.95, 0.4289, 0.8648], ["O", 0.3297, 0.2453, 0.8066]]}, "definitions": "The barrier for holes is the channel's valence edge less the insulator's, and that for electrons is the insulator's conduction edge less the channel's. By our own rule, the glass's valence edge passes over one filled level for every 20 anions, which in oxides usually puts it 0.2 to 0.7 eV under the highest, and with nitrogen can put it further. Its conduction edge passes over up to as many empty levels that are spread over fewer than ten atoms.", "run_times": ["r²SCAN and HSE06 on the channel's crystal (8 atoms): 8 s on 16 vCPUs (Intel Xeon).", "melt, quench and vibrations of the glass with PET-MAD, 6 runs (105 atoms): 805 to 1,474 s each on 4 vCPUs (AMD EPYC, Intel Xeon).", "r²SCAN relaxation of the glass in the DFT code, 6 runs (105 atoms): 225 to 546 s each on 16 vCPUs (AMD EPYC, Intel Xeon).", "levels of the glass in the DFT code, once with HSE06 and twice with dielectric-dependent PBE0, 6 runs (105 atoms): 241 to 330 s each on 16 vCPUs (AMD EPYC).", "melt and quench of the insulator on the channel with PET-MAD, 10 runs (278 atoms): 673 to 1,725 s each on 16 vCPUs (AMD EPYC, Intel Xeon).", "r²SCAN relaxation of the stack in the DFT code, 10 runs (374 atoms): 181 to 528 s each on 16 vCPUs (AMD EPYC, Intel Xeon)."]}